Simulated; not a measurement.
{"formula": "Ca3La2Si4", "space_group": "Pnma", "property": "electric field gradients and quadrupole couplings", "method": {"name": "r²SCAN", "program": "dft", "known_error": "In our tests on 74 crystals, 83 quadrupole couplings of various elements lay typically 10% from the measured ones, and within 25% four times in five, though small ones can be far off."}, "notes": ["The gradients are for atoms at rest. Vzz is the tensor's principal value of largest size. A coupling is the size of eQVzz/h, for the isotope's tabulated quadrupole moment Q (Stone, IAEA, INDC(NDS)-0833, 2021). A site's number counts its element's sites in the structure's order."], "caution": "Some of these results are doubtful; see the notes after them.", "values": {"sites": {"Ca1": {"Vzz_1e21_V_per_m2": -1.4, "asymmetry": 0.57, "isotope": "43Ca", "quadrupole_coupling_size_MHz": 1.38, "highest_NQR_line_MHz": 0.285}, "Ca2": {"Vzz_1e21_V_per_m2": -1.18, "asymmetry": 0.17, "isotope": "43Ca", "quadrupole_coupling_size_MHz": 1.17, "highest_NQR_line_MHz": 0.25}, "La": {"Vzz_1e21_V_per_m2": 13.2, "asymmetry": 0.11, "Vzz_axis": "towards a neighbouring Si", "isotope": "139La", "quadrupole_coupling_size_MHz": 65.8, "highest_NQR_line_MHz": 14.1}, "Si1": {"Vzz_1e21_V_per_m2": 2.91, "asymmetry": 0.01}, "Si2": {"Vzz_1e21_V_per_m2": 3.02, "asymmetry": 0.26}, "Si3": {"Vzz_1e21_V_per_m2": 3.17, "asymmetry": 0.82}}}, "structure": {"cell": {"a": 7.629, "b": 15.378, "c": 8.042}, "sites": [["Ca", "4c", 0.1409, 0.25, -0.0023], ["Ca", "8d", 0.1835, 0.6218, 0.1814], ["La", "8d", 0.0322, 0.5997, 0.6867], ["Si", "4c", 0.0255, 0.25, 0.5907], ["Si", "4c", 0.2507, 0.25, 0.3767], ["Si", "8d", 0.1389, 0.0382, 0.9743]], "relaxed_in": "r²SCAN", "starting_structure": "a guess, made by putting other elements into another crystal's structure, and relaxing or resizing it with learned potentials"}, "ground_state": {"method": "r²SCAN", "program": "dft", "energy_above_hull_meV_per_atom": 0, "magnetic_order": "none"}, "notes_on_the_results": {"notes": ["Among the atoms of La, Vzz lies along 4 different directions.", "Where the asymmetry is near 1, Vzz's sign and axis say little.", "The remaining notes are on the crystal's structure and ground state.", "Learned potentials relaxed some other structures of this formula and put them higher, and DFT didn't calculate them, so one may still be lower.", "In r²SCAN, a gap as narrow as this crystal's is often half the real one, or less."]}, "run_times": {"this_property": ["r²SCAN single point with electric field gradients (36 atoms, 48 k-points): 26 s on 16 vCPUs (Intel Xeon)."]}}